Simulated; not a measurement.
{"material": "amorphous Al₀.₆Ta₀.₄O₁.₉ on 4H-SiC", "family": "amorphous insulators on GaN and silicon carbide", "design": {"channel": "4H-SiC", "host": "Al", "guest": "Ta", "share": 0.4, "nitrogen": 0}, "what": "one cell of amorphous Al₀.₆Ta₀.₄O₁.₉", "formula": "Al23Ta15O72", "method": "Quenched from the melt with the learned potential PET-MAD, which also gave the vibrations, and relaxed with its cell in r²SCAN (our DFT code). The gap with vibrations is from one snapshot, so its difference from the gap at rest is noisy. A gap is at Γ. It passes over one filled level for every 20 anions, and up to as many empty ones that are spread over fewer than ten atoms. The optical permittivity is from r²SCAN in VASP.", "check_against_measurements": {"summary": "Barriers for holes were compared with 18 photoemission values from three groups, mostly of simple oxides on GaN. A change of insulator within one group's values was 0.63 eV off, against 1.03 eV for predicting no change, but among the metal oxides alone it was hardly better than predicting no change. Barriers for electrons failed the same check (1.6 eV off, no better than no change), and oxynitrides, the interface's own dipole and the other properties are unchecked.", "properties": {"barrier for holes": {"bar": "missed, with an error in a change of 0.63 eV, where 0.5 was allowed and predicting no change gives 1.03", "least_change_taken_as_resolved": "0.65 eV"}}, "failed": {"barrier for electrons": "an error in a change of 1.63 eV, against a bar of 0.50 and 1.60 for predicting no change"}}, "known_limit": "Against 12 measured cases on GaN and SiC, ten of this method's conduction edges were within about 0.8 eV, as often high as low. MgO's was about 3 eV too low, and that of an oxide of Al and Ti 1.5 eV too high. So a change in the barrier for electrons between insulators was no better than predicting none.", "caveats": ["By our own rule, a cell is partly crystallised if its cations' strongest Bragg peak is over half a perfect crystal's. Glassy ones have 0.15 to 0.4 of it, and some lie between.", "The hybrid's gaps of these glasses can miss those of real films by about 2 eV either way. Silica's is 9.9 eV against a measured 8.9 (Afanas'ev and Stesmans, 2000), and MgO's barriers on GaN are 2.3 eV for holes and 0.1 for electrons, against a measured 1.2 and 2.8 (Supardan and colleagues, 2019)."], "quench_ps": 13.8, "partly_crystallised": false, "density_g_cm3": 5.045, "optical_permittivity_zz": 3.116, "gap_ev": {"r2scan": 4.565, "hse06": 5.66, "dielectric_dependent_pbe0": 7.125, "dielectric_dependent_pbe0_with_vibrations": 7.035}, "cations": {"Al": {"anions_around": 4.435, "median_bond_angstrom": 1.801}, "Ta": {"anions_around": 5.8, "median_bond_angstrom": 1.968}}, "largest_force_left_ev_angstrom": 0.039, "structure_from_learned_potential": {"lattice_angstrom": [[11.412, 0.0, 0.0], [0.0, 11.412, 0.0], [0.0, 0.0, 11.412]], "sites_fractional": [["Al", 0.6713, 0.1694, 0.2163], ["O", 0.6484, 0.1251, 0.8652], ["O", 0.1171, 0.9741, 0.4014], ["Al", 0.3053, 0.2824, 0.6896], ["O", 0.9155, 0.7542, 0.9976], ["O", 0.256, 0.5189, 0.1909], ["O", 0.7448, 0.2051, 0.3526], ["Ta", 0.6828, 0.0523, 0.4411], ["O", 0.5651, 0.5484, 0.5497], ["O", 0.1778, 0.4372, 0.4444], ["O", 0.7936, 0.87, 0.1729], ["O", 0.3407, 0.8603, 0.9652], ["O", 0.5109, 0.1521, 0.6933], ["O", 0.3564, 0.857, 0.4126], ["Ta", 0.1787, 0.0468, 0.2135], ["Al", 0.409, 0.8451, 0.2658], ["O", 0.9395, 0.4015, 0.6757], ["O", 0.7114, 0.7179, 0.5101], ["Al", 0.4565, 0.0212, 0.6276], ["Al", 0.2379, 0.4365, 0.0596], ["O", 0.5182, 0.3179, 0.915], ["Al", 0.8199, 0.3315, 0.7429], ["Al", 0.7051, 0.9813, 0.8639], ["O", 0.3331, 0.2046, 0.8225], ["Ta", 0.5883, 0.6448, 0.4154], ["O", 0.3582, 0.4204, 0.7418], ["O", 0.4789, 0.4998, 0.0245], ["O", 0.481, 0.6889, 0.9548], ["O", 0.7717, 0.3656, 0.8876], ["Ta", 0.4204, 0.5199, 0.8487], ["Ta", 0.4054, 0.2452, 0.3867], ["O", 0.1563, 0.3063, 0.6548], ["O", 0.7176, 0.627, 0.9673], ["O", 0.7763, 0.9478, 0.7274], ["Al", 0.6137, 0.2238, 0.6032], ["Al", 0.5875, 0.6091, 0.0555], ["O", 0.8556, 0.1861, 0.7817], ["Ta", 0.7984, 0.8082, 0.6133], ["O", 0.4365, 0.1023, 0.9802], ["O", 0.9102, 0.0496, 0.3387], ["O", 0.1663, 0.658, 0.3944], ["Ta", 0.0659, 0.3892, 0.5544], ["Al", 0.6389, 0.8651, 0.2143], ["O", 0.6491, 0.4654, 0.127], ["O", 0.221, 0.1048, 0.071], ["Al", 0.0757, 0.7027, 0.5139], ["Al", 0.6466, 0.499, 0.6624], ["Ta", 0.31, 0.7143, 0.0305], ["Ta", 0.9122, 0.231, 0.3089], ["O", 0.4066, 0.6575, 0.7548], ["Al", 0.2967, 0.2029, 0.9798], ["O", 0.9395, 0.2511, 0.9932], ["O", 0.5595, 0.9817, 0.5203], ["Ta", 0.7962, 0.1861, 0.9655], ["Al", 0.0515, 0.3073, 0.0722], ["Al", 0.4972, 0.1759, 0.8524], ["O", 0.5022, 0.9149, 0.1522], ["Al", 0.8895, 0.9926, 0.1847], ["O", 0.3586, 0.3215, 0.083], ["O", 0.0399, 0.567, 0.5888], ["O", 0.7896, 0.9349, 0.4864], ["O", 0.2903, 0.147, 0.3211], ["O", 0.8165, 0.0211, 0.962], ["O", 0.0668, 0.4648, 0.082], ["O", 0.6454, 0.7213, 0.1426], ["O", 0.6656, 0.2343, 0.0701], ["O", 0.5833, 0.899, 0.9194], ["O", 0.6522, 0.7592, 0.7224], ["O", 0.9717, 0.0301, 0.5939], ["O", 0.372, 0.7191, 0.1758], ["O", 0.683, 0.3483, 0.6557], ["O", 0.379, 0.3963, 0.3454], ["Ta", 0.0037, 0.6177, 0.0173], ["O", 0.0516, 0.226, 0.2104], ["O", 0.3586, 0.2653, 0.5435], ["Ta", 0.2378, 0.9178, 0.4992], ["O", 0.8695, 0.5981, 0.143], ["O", 0.2798, 0.9237, 0.2133], ["O", 0.5572, 0.1965, 0.4619], ["O", 0.7822, 0.5366, 0.7285], ["O", 0.1779, 0.3105, 0.9839], ["O", 0.4231, 0.616, 0.3817], ["O", 0.1743, 0.7987, 0.5873], ["O", 0.9847, 0.5623, 0.8654], ["O", 0.9537, 0.8008, 0.4915], ["O", 0.5849, 0.5138, 0.8056], ["O", 0.692, 0.5576, 0.3305], ["O", 0.4488, 0.9059, 0.7274], ["Al", 0.9641, 0.959, 0.4592], ["Al", 0.4582, 0.955, 0.0116], ["O", 0.5289, 0.2453, 0.2336], ["O", 0.3109, 0.034, 0.5857], ["O", 0.8252, 0.1339, 0.1551], ["O", 0.2815, 0.5509, 0.9522], ["Al", 0.7749, 0.4952, 0.2143], ["O", 0.7432, 0.14, 0.5807], ["Al", 0.8549, 0.0769, 0.6735], ["Al", 0.9379, 0.5665, 0.715], ["Ta", 0.2771, 0.542, 0.3485], ["Al", 0.7289, 0.5115, 0.8738], ["O", 0.65, 0.0208, 0.2768], ["O", 0.8606, 0.3723, 0.245], ["O", 0.5602, 0.7978, 0.3349], ["O", 0.1442, 0.7044, 0.0423], ["Al", 0.7926, 0.7287, 0.0853], ["O", 0.9785, 0.287, 0.4527], ["O", 0.9024, 0.7201, 0.6958], ["Ta", 0.5271, 0.3423, 0.0799], ["Ta", 0.5155, 0.7809, 0.8016], ["O", 0.0389, 0.9751, 0.1636]]}, "structure_after_r2scan": {"lattice_angstrom": [[11.424, -0.025, 0.107], [-0.025, 11.439, 0.063], [0.107, 0.063, 11.302]], "sites_fractional": [["Al", 0.6715, 0.1691, 0.2159], ["O", 0.6499, 0.1235, 0.867], ["O", 0.1171, 0.9785, 0.3999], ["Al", 0.3051, 0.2862, 0.69], ["O", 0.9159, 0.752, 0.9956], ["O", 0.2582, 0.523, 0.1836], ["O", 0.7435, 0.204, 0.352], ["Ta", 0.6811, 0.0492, 0.4413], ["O", 0.563, 0.5481, 0.5533], ["O", 0.1808, 0.4405, 0.4414], ["O", 0.7929, 0.8679, 0.1723], ["O", 0.3413, 0.8569, 0.972], ["O", 0.5138, 0.1526, 0.6938], ["O", 0.355, 0.8638, 0.4185], ["Ta", 0.1768, 0.0452, 0.2146], ["Al", 0.4071, 0.8466, 0.271], ["O", 0.9394, 0.4033, 0.6749], ["O", 0.7167, 0.7124, 0.512], ["Al", 0.4533, 0.0248, 0.6301], ["Al", 0.2365, 0.4357, 0.0572], ["O", 0.523, 0.3136, 0.9158], ["Al", 0.8207, 0.3294, 0.741], ["Al", 0.706, 0.9807, 0.8664], ["O", 0.3354, 0.2065, 0.822], ["Ta", 0.5911, 0.643, 0.4174], ["O", 0.3589, 0.4233, 0.7415], ["O", 0.4783, 0.499, 0.0216], ["O", 0.4797, 0.6892, 0.9572], ["O", 0.7715, 0.3652, 0.8858], ["Ta", 0.4194, 0.5253, 0.8457], ["Ta", 0.4047, 0.2457, 0.384], ["O", 0.1567, 0.3099, 0.6552], ["O", 0.717, 0.6271, 0.9658], ["O", 0.7776, 0.9466, 0.7291], ["Al", 0.6157, 0.2252, 0.6002], ["Al", 0.586, 0.6081, 0.0557], ["O", 0.8564, 0.1847, 0.7788], ["Ta", 0.8, 0.8061, 0.6144], ["O", 0.4351, 0.0998, 0.9805], ["O", 0.9078, 0.05, 0.3375], ["O", 0.1709, 0.6615, 0.3899], ["Ta", 0.0671, 0.391, 0.5529], ["Al", 0.6381, 0.8633, 0.2156], ["O", 0.647, 0.4647, 0.1276], ["O", 0.2193, 0.1053, 0.0705], ["Al", 0.0771, 0.7046, 0.5098], ["Al", 0.6491, 0.4984, 0.6617], ["Ta", 0.3088, 0.711, 0.0392], ["Ta", 0.912, 0.2305, 0.3101], ["O", 0.4079, 0.6632, 0.7525], ["Al", 0.2962, 0.2036, 0.9788], ["O", 0.9404, 0.2524, 0.9884], ["O", 0.5568, 0.9802, 0.5231], ["Ta", 0.7979, 0.1848, 0.966], ["Al", 0.05, 0.307, 0.0699], ["Al", 0.4994, 0.1742, 0.8529], ["O", 0.5021, 0.9143, 0.1562], ["Al", 0.8884, 0.9918, 0.1821], ["O", 0.357, 0.3207, 0.0809], ["O", 0.0412, 0.5681, 0.5848], ["O", 0.7883, 0.9327, 0.4871], ["O", 0.2893, 0.1465, 0.3231], ["O", 0.8179, 0.0195, 0.9627], ["O", 0.0658, 0.4637, 0.0825], ["O", 0.6433, 0.7193, 0.1443], ["O", 0.6675, 0.2361, 0.0709], ["O", 0.5839, 0.8984, 0.9239], ["O", 0.6519, 0.7624, 0.7231], ["O", 0.9715, 0.0275, 0.5913], ["O", 0.369, 0.7188, 0.1868], ["O", 0.6864, 0.3484, 0.6523], ["O", 0.378, 0.3955, 0.3363], ["Ta", 0.0038, 0.6169, 0.0167], ["O", 0.0507, 0.2246, 0.2088], ["O", 0.3596, 0.2685, 0.5431], ["Ta", 0.2343, 0.9246, 0.5036], ["O", 0.8675, 0.5959, 0.1425], ["O", 0.2793, 0.9244, 0.2152], ["O", 0.556, 0.1946, 0.4614], ["O", 0.7826, 0.5396, 0.7265], ["O", 0.1779, 0.311, 0.9816], ["O", 0.4264, 0.6123, 0.3846], ["O", 0.17, 0.8013, 0.5877], ["O", 0.9862, 0.5619, 0.864], ["O", 0.955, 0.8005, 0.4853], ["O", 0.5853, 0.5124, 0.806], ["O", 0.6946, 0.5526, 0.3339], ["O", 0.4477, 0.9112, 0.7339], ["Al", 0.9631, 0.9578, 0.456], ["Al", 0.4566, 0.9537, 0.0154], ["O", 0.5273, 0.2411, 0.233], ["O", 0.3071, 0.0374, 0.5936], ["O", 0.8255, 0.133, 0.1526], ["O", 0.2808, 0.5523, 0.9507], ["Al", 0.7729, 0.4912, 0.2136], ["O", 0.7428, 0.1379, 0.5791], ["Al", 0.8546, 0.0752, 0.6715], ["Al", 0.9391, 0.5674, 0.7132], ["Ta", 0.2803, 0.5455, 0.3434], ["Al", 0.7287, 0.511, 0.8733], ["O", 0.6508, 0.0196, 0.2759], ["O", 0.8595, 0.3693, 0.2412], ["O", 0.5609, 0.7979, 0.3409], ["O", 0.143, 0.7044, 0.0461], ["Al", 0.7913, 0.7269, 0.0847], ["O", 0.9785, 0.289, 0.4521], ["O", 0.907, 0.7215, 0.6957], ["Ta", 0.5257, 0.3416, 0.0788], ["Ta", 0.515, 0.7851, 0.8046], ["O", 0.038, 0.9735, 0.1642]]}, "run_times": ["r²SCAN and HSE06 on the channel's crystal in our DFT code (8 atoms): 8 s on 16 vCPUs (Intel Xeon).", "melt, quench and vibrations of the glass with PET-MAD, 6 runs (110 atoms): 2,132 to 2,252 s each on 4 vCPUs (AMD EPYC).", "r²SCAN relaxation of the glass in our DFT code, 6 runs (110 atoms): 205 to 323 s each on 16 vCPUs (AMD EPYC, Intel Xeon).", "levels of the glass in our DFT code, once with HSE06 and twice with dielectric-dependent PBE0, 6 runs (110 atoms): 183 to 778 s each on 16 vCPUs (AMD EPYC, Intel Xeon).", "melt and quench of the insulator on the channel with PET-MAD, 10 runs (284 atoms): 673 to 5,491 s each on 16 vCPUs (AMD EPYC, Intel Xeon).", "r²SCAN relaxation of the stack in our DFT code, 10 runs (380 atoms): 177 to 389 s each on 16 vCPUs (AMD EPYC, Intel Xeon)."]}